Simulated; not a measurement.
{"formula": "RbLiBeH4", "space_group": "P2_1/m", "property": "relaxed structure and formation energy", "method": {"name": "r²SCAN", "program": "dft", "known_error": "On compounds other than oxides and halides in our tests, it missed measured formation enthalpies by 0.06 eV per atom and volumes by 1.6% on average. Its competing phases and elements may have used any of our builds. Put on one zero, their energies agreed within 0.13 meV per atom in nine of ten, but about one magnetic run in fifty ended in another state."}, "notes": ["The hull is built from a list of measured and predicted phases of these elements, in the same method. Most of those were relaxed by a learned potential and then loosely by DFT, which in a few left the potential's cell as it was.", "The formation energy leaves out zero-point energy, which matters with so much hydrogen.", "A label such as H1 counts that element's sites, in the structure's order.", "The formation energy is relative to bcc Rb, bcc Li, hcp Be and H₂ molecules.", "Our list of phases has no other structure of this formula, so none was compared.", "The gap in r²SCAN is typically 20 to 30% too narrow, by our tests."], "values": {"formation_energy_eV_per_atom": -0.35, "energy_above_hull_meV_per_atom": 14, "cohesive_energy_eV_per_atom": 2.56, "band_gap_eV": 5.46, "gap_is_direct": false, "least_direct_gap_eV": 5.48, "density_g_per_cm3": 2.02, "volume_Å3_per_atom": 12.38, "magnetic_order": "none", "dimensions_of_bonding": 3, "is_polar": false, "nearest_neighbours_Å": {"Be–H": 1.41, "Li–H": 1.82, "Rb–H": 2.74}, "neighbours": {"Rb": "11 H at 2.74 to 3.30 Å", "Li": "5 H (1 at 1.82, 2 at 2.07 and 2 at 2.11 Å) [distorted LiH₅ square pyramid]", "Be": "4 H (1 at 1.41, 1 at 1.43 and 2 at 1.47 Å) [BeH₄ tetrahedron, angles 105 to 114°]", "H1": "1 Be at 1.41 Å, 1 Li at 1.82 Å and 1 Rb at 2.74 Å", "H2": "1 Be at 1.43 Å and 4 Rb (2 at 2.79, 1 at 2.88 and 1 at 3.06 Å)", "H3": "1 Be at 1.47 Å, 2 Li at 2.07 and 2.11 Å and 3 Rb (1 at 2.96, 1 at 3.14 and 1 at 3.30 Å)"}, "shortest_distances_of_other_pairs_Å": {"Li–Be": 2.42, "Li–Li": 3.11, "Rb–Be": 3.33, "Rb–Li": 3.39, "Rb–Rb": 3.65}, "lowest_mixture_of_other_formulas": [{"formula": "RbLi2Be2H7", "space_group": "Pnma", "share_of_atoms": 0.571, "formation_energy_eV_per_atom": -0.345, "structure_is_by_analogy": true}, {"formula": "Rb2BeH4", "space_group": "Pnma", "share_of_atoms": 0.333, "formation_energy_eV_per_atom": -0.369, "structure_is_by_analogy": true}, {"formula": "LiH", "space_group": "Fm-3m", "share_of_atoms": 0.095, "formation_energy_eV_per_atom": -0.468, "structure_is_from": "the Materials Project"}], "energy_above_that_mixture_meV_per_atom": 14}, "structure": {"cell": {"a": 4.618, "b": 5.383, "c": 7.218, "beta": 104.93}, "sites": [["Rb", "2e", 0.236, 0.25, 0.1271], ["Li", "2e", 0.8384, 0.25, 0.5136], ["Be", "2e", 0.3589, 0.25, 0.6916], ["H", "2e", 0.4465, 0.25, 0.518], ["H", "2e", 0.6041, 0.25, 0.8594], ["H", "4f", 0.1656, 0.0331, 0.6894]], "relaxed_in": "r²SCAN", "before_relaxation": {"source": "a calculated one from the Alexandria database", "space_group": "P2_1/m", "cell": {"a": 4.629, "b": 5.35, "c": 7.253, "beta": 104.17}, "sites": [["Rb", "2e", 0.2414, 0.25, 0.1304], ["Li", "2e", 0.837, 0.25, 0.513], ["Be", "2e", 0.3531, 0.25, 0.6895], ["H", "2e", 0.4424, 0.25, 0.5159], ["H", "2e", 0.5969, 0.25, 0.8551], ["H", "4f", 0.161, 0.0312, 0.6876]]}}, "notes_on_the_results": {"notes": ["DFT reaches this structure both by itself and after a learned potential has taken the relaxation's first steps. No distortion of lower symmetry was looked for, except any that an order of spins or orbitals brings, so the crystal may be unstable against one.", "Through its 5 H, Li shares edges with 2 Li and 1 Be, and corners with 3 Be. Through its 4 H, Be shares an edge with 1 Li, and corners with 3 Li. That count leaves out Rb.", "No moments survive from a start with parallel spins.", "The band gap is indirect, from the zone-boundary point k = (0, 0, 0.5) to a point near k = (0.41, 0, 0.07). The least direct gap lies at a point near k = (0.19, 0.09, 0.01). Here k is in the reciprocal axes of the conventional cell."]}, "run_times": {"relaxation_and_ground_state": ["The learned potential PET-MAD, first guess at the structure, which DFT may not use (14 atoms): 11 s on 4 vCPUs (AMD EPYC).", "r²SCAN single point, 3 runs (14 atoms): from 15 s (60 k-points, spin-polarised) to 16 s (224 k-points) on 4 vCPUs (Intel Xeon), summing to 46 s.", "r²SCAN relaxation (14 atoms, 60 k-points, 8 steps): 8 s on 16 vCPUs (Intel Xeon).", "r²SCAN relaxation (14 atoms, 36 k-points, 3 steps): 14 s on 4 vCPUs (Intel Xeon).", "r²SCAN single point with band energies (14 atoms, 60 k-points, bands at 135 k-points): 8 s on 16 vCPUs (Intel Xeon).", "r²SCAN single point with band energies, 3 runs (14 atoms, 60 k-points): from 12 s (bands at 10 k-points) to 16 s (bands at 57 k-points) on 4 vCPUs (Intel Xeon), summing to 41 s.", "Together these used 12 vCPU-minutes."]}}